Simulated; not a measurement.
{"title": "GaCl₃(g) + H* → GaCl₂* + HCl(g), at a surface N atom on H-covered InN(000-1)", "sort": "exchange with a surface group", "process": "epitaxy on InN from the vapour, or its doping, pretreatment or contamination", "equation": "GaCl₃(g) + H* → GaCl₂* + HCl(g)", "surface": "H-covered InN(000-1): the face that ends in N. Three top atoms in four bear H. The site is a surface N atom. In the equation, * marks a group on the surface.", "molecules": ["gallium trichloride"], "series": [{"series": "exchange with a surface group, as the crystal changes (reaction: GaCl₃(g) + H* → GaCl₂* + HCl(g); face: (000-1); cover of the other sites: H; at a surface N atom, with one top atom in four uncovered)", "what_changes": "the crystal", "here": "InN"}, {"series": "exchange with a surface group, as the reaction changes (crystal: InN; face: (000-1); cover of the other sites: H; at a surface N atom, with one top atom in four uncovered)", "what_changes": "the reaction", "here": "GaCl₃(g) + H* → GaCl₂* + HCl(g)"}, {"series": "exchange with a surface group, as the face changes (reaction: GaCl₃(g) + H* → GaCl₂* + HCl(g); crystal: InN; cover of the other sites: H)", "what_changes": "the face", "here": "(000-1), at a surface N atom, with one top atom in four uncovered"}], "method": {"slab": "The slab has 8 atomic layers, and was built at the bulk's r²SCAN+rVV10 lattice constants. Its lowest two layers are held, as is the underside's ending of H on three dangling bonds in four and NH₃ on the fourth. The top's reconstruction and cover were chosen, and weren't tested against others. For this record DFT relaxed all but the 45 held atoms of the slab's 126 (In₄₈N₅₁H₂₇), in a periodic cell of 12.25 by 12.25 Å at 120° (1.30 nm²) that is 27.5 Å high.", "dft": "Plane-wave PAW DFT in our DFT code, with a cutoff of 510 eV (around which the plane waves fade out), a 2×2 mesh of k-points shifted from Γ by 0.5 and 0.5 of a step, Gaussian smearing of 0.02 eV and a dipole correction. Each gas is one molecule in a box, at the same cutoff. Structures were converged on r²SCAN+rVV10's own forces, to 0.03 eV/Å unless a doubt says otherwise, by our optimiser, in which a learned potential only chooses the next point. Each energy is then a single point with a search for lower electronic states, magnetic ones included. The values in HSE06-D3(BJ), rev-vdW-DF2, RPBE and ωB97M-V are such single points on r²SCAN+rVV10's structures, and not those methods' own minima or saddles. RPBE has no dispersion term, so can put a state that dispersion binds, as it does a large adsorbed molecule, far too high.", "search": "Paths were searched with the potential PET-MAD (PET-MAD-S 1.6, learned from r²SCAN without spin), with D3(BJ) added. From 1 choice of reacting atoms it relaxed 97 poses with the bonds half made, tried to climb from 5 of them to saddles, and drove the bonds from 10 other starts, and found 4 paths, repeats included. 3 of the lowest paths were then tried in DFT. The record gives one that runs downhill from the gas if there is one, and otherwise the lowest, preferring those without side reactions. Each saddle has a negative curvature in DFT, and was followed down on both sides. A lower path, or another reaction altogether, may exist. Any barrier between the gas and the path's start wasn't searched for in DFT.", "zero_point_terms": "They are harmonic, from the vibrations of 9 atoms at and around the reacting bonds, with all the others held. Each is for r²SCAN+rVV10's own states, and needn't suit a method whose value is between others.", "warnings": "The optimiser's points go through the program's interface for dynamics, which can warn of a trajectory's energy whenever the search jumps to an unrelated structure. A real change of electronic state at a given structure shows against its single point, and is then listed as a doubt."}, "known_errors": ["This sort of step hasn't been checked against measurements. Where 17 of our saddles' energies from the gas were set against experiments, mostly for small molecules on silicon and metals, r²SCAN+rVV10 was off by 0.38 eV on average (70% of their mean size), and too low in 16. On the same structures the error was 0.30 eV (55%) in rev-vdW-DF2, 0.28 eV (51%) in RPBE.", "In 94 random steps of this kind, a second search with two to four times the tries found a path more than 0.1 eV lower, or one with no barrier, in 6, where barriers averaged 1.0 eV. Six slower ones hadn't ended, and neither search can find a mechanism that wasn't among its routes.", "On our structures, mostly of non-metals, VASP's single points repeated 133 of r²SCAN+rVV10's barriers to 0.008 eV on average (1% of their mean size), and 159 reaction energies to 0.012 eV (1%). A finer k-mesh moved such values by under 0.01 eV on average (under 1%), and by 0.17 eV at most.", "Energies are electronic ones, extrapolated to no smearing, with no zero-point, thermal or entropy terms and no spin–orbit coupling. They hold for this slab and coverage, and the slab's size wasn't varied for this case."], "doubts": ["Some of these results are doubtful; see the notes after them."], "reacting_bonds": {"site_and_mechanism": "the molecule's Cl atom bonds to the surface group's H atom, and the rest of the molecule stays on the surface", "bonds_to_form": ["Cl128–H125"], "bonds_to_break": ["N6–H125"], "pairs_that_the_search_drew_together": ["Ga127–N6"], "bonds_free_to_break_or_stay": ["Ga127–Cl128"]}, "outcome": "Three saddles were found on the path. The path's largest rise is from the path's start to the products apart.", "values": [{"quantity": "barrier", "definition": "The energy of saddle 3 less that of the path's start. It's the path's largest rise from a minimum to a later saddle.", "eV": {"r²SCAN+rVV10": 2.99, "HSE06-D3(BJ)": 3.12, "rev-vdW-DF2": 2.74, "RPBE": 2.62}, "agreement": "The slab's 3 methods with dispersion span 0.38 eV, or 13% of r²SCAN+rVV10's value.", "zero_point_term_to_add_eV": {"r²SCAN+rVV10": -0.15}}, {"quantity": "saddle's energy from the gas", "definition": "The energy of saddle 3 less that of the reactants apart. It's negative where the saddle lies below the gas's level.", "eV": {"r²SCAN+rVV10": -0.54, "HSE06-D3(BJ)": -0.67, "rev-vdW-DF2": -0.38, "RPBE": 0.56}, "agreement": "The slab's 3 methods with dispersion agree on the sign, and span 0.29 eV, or 54% of r²SCAN+rVV10's value. RPBE, without dispersion, has the opposite sign to r²SCAN+rVV10.", "zero_point_term_to_add_eV": {"r²SCAN+rVV10": -0.11}}, {"quantity": "reverse barrier, out of an earlier well", "definition": "The energy of saddle 2 less that of intermediate 2. It's the largest such rise on the way back from the path's end. Intermediate 2 comes before the step's own change is complete, and from the path's end back to it the largest rise is only 0.14 eV in r²SCAN+rVV10.", "eV": {"r²SCAN+rVV10": 0.31, "HSE06-D3(BJ)": 0.35, "rev-vdW-DF2": 0.25, "RPBE": 0.16}, "agreement": "The slab's 3 methods with dispersion span 0.10 eV, or 32% of r²SCAN+rVV10's value.", "zero_point_term_to_add_eV": {"r²SCAN+rVV10": -0.04}}, {"quantity": "largest rise", "definition": "Each method's own largest rise from one state to a later one, between the reactants and the products, among the states that it calculated. In r²SCAN+rVV10 it's from the path's start to the products apart.", "eV": {"r²SCAN+rVV10": 3.26, "HSE06-D3(BJ)": 3.41, "rev-vdW-DF2": 2.95, "RPBE": 2.62}, "agreement": "The slab's 3 methods with dispersion span 0.46 eV, or 14% of r²SCAN+rVV10's value.", "zero_point_term_to_add_eV": {"r²SCAN+rVV10": -0.17}}, {"quantity": "adsorption energy", "definition": "The energy of the path's start less that of the reactants apart. It's negative where the gas binds, before it reacts. Only places near the reacting sites were searched.", "eV": {"r²SCAN+rVV10": -3.52, "HSE06-D3(BJ)": -3.79, "rev-vdW-DF2": -3.12, "RPBE": -2.05}, "agreement": "The slab's 3 methods with dispersion agree on the sign, and span 0.67 eV, or 19% of r²SCAN+rVV10's value. RPBE, without dispersion, has the same sign as r²SCAN+rVV10.", "zero_point_term_to_add_eV": {"r²SCAN+rVV10": 0.03}}, {"quantity": "reaction energy", "definition": "The energy of the products apart less that of the reactants apart. It's negative where the step releases energy. The surface after was relaxed from this path's end, and may not be in its lowest form.", "eV": {"r²SCAN+rVV10": -0.26, "HSE06-D3(BJ)": -0.38, "rev-vdW-DF2": -0.17, "RPBE": 0.43}, "agreement": "The slab's 3 methods with dispersion agree on the sign, and span 0.21 eV, or 81% of r²SCAN+rVV10's value. RPBE, without dispersion, has the opposite sign to r²SCAN+rVV10.", "zero_point_term_to_add_eV": {"r²SCAN+rVV10": -0.13}}, {"quantity": "reaction energy before anything leaves", "definition": "The energy of the path's end less that of the reactants apart.", "eV": {"r²SCAN+rVV10": -0.68, "HSE06-D3(BJ)": -0.81, "rev-vdW-DF2": -0.53, "RPBE": 0.4}, "agreement": "The slab's 3 methods with dispersion agree on the sign, and span 0.28 eV, or 41% of r²SCAN+rVV10's value. RPBE, without dispersion, has the opposite sign to r²SCAN+rVV10.", "zero_point_term_to_add_eV": {"r²SCAN+rVV10": -0.09}}, {"quantity": "desorption energy of what leaves", "definition": "The energy of the products apart less that of the path's end. It includes the surface's relaxation afterwards, and no barrier to it was searched for.", "eV": {"r²SCAN+rVV10": 0.41, "HSE06-D3(BJ)": 0.44, "rev-vdW-DF2": 0.36, "RPBE": 0.04}, "agreement": "The slab's 3 methods with dispersion agree on the sign, and span 0.08 eV, or 20% of r²SCAN+rVV10's value. RPBE, without dispersion, has the same sign as r²SCAN+rVV10.", "zero_point_term_to_add_eV": {"r²SCAN+rVV10": -0.04}}], "rate_constants": {"about": "log₁₀ of rates in s⁻¹ over one saddle at one site, by harmonic transition-state theory. Each takes its method's energies, and r²SCAN+rVV10's quantum vibrations of the atoms that the zero-point terms cover, with those under 50 cm⁻¹ raised to that. The spread is that of the methods with dispersion. It isn't the whole error, since tunnelling, other paths, anharmonic motion and the other atoms' entropy are left out. None is given where a barrier is too low for the theory, or from a molecule that the method binds by under 3kT. They haven't been checked against measurements, and aren't rates of growth or etching.", "tables": [{"of": "From the path's start over saddle 3. The molecule can desorb instead, so this doesn't rank gases by how readily they react. The products lie above this saddle, so the whole step can be far slower.", "rates": [{"celsius": 400, "log10_per_second": {"r²SCAN+rVV10": -7.3, "HSE06-D3(BJ)": -8.3, "rev-vdW-DF2": -5.4, "RPBE": -4.5}, "spread_in_decades": 2.9}, {"celsius": 550, "log10_per_second": {"r²SCAN+rVV10": -3.3, "HSE06-D3(BJ)": -4.1, "rev-vdW-DF2": -1.8, "RPBE": -1.0}, "spread_in_decades": 2.3}, {"celsius": 700, "log10_per_second": {"r²SCAN+rVV10": -0.6, "HSE06-D3(BJ)": -1.2, "rev-vdW-DF2": 0.7, "RPBE": 1.4}, "spread_in_decades": 1.9}]}, {"of": "Backwards from intermediate 2 over saddle 2.", "rates": [{"celsius": 400, "log10_per_second": {"r²SCAN+rVV10": 11.0, "HSE06-D3(BJ)": 10.7, "rev-vdW-DF2": 11.5, "RPBE": null}, "spread_in_decades": 0.8}, {"celsius": 550, "log10_per_second": {"r²SCAN+rVV10": 11.4, "HSE06-D3(BJ)": 11.1, "rev-vdW-DF2": 11.8, "RPBE": null}, "spread_in_decades": 0.7}, {"celsius": 700, "log10_per_second": {"r²SCAN+rVV10": 11.7, "HSE06-D3(BJ)": 11.5, "rev-vdW-DF2": 12.0, "RPBE": null}, "spread_in_decades": 0.5}]}]}, "notes": ["Where two minima follow each other on the path, the saddle between them wasn't located. They can differ in conformation or in bonding."], "states": {"about": "All of these are r²SCAN+rVV10's, unless a key names another method. An atom's number is its place in the cell, and a bonded neighbour is any atom within about 1.3 times the sum of the covalent radii, which at a saddle can be a mere contact. Energies count from the surface before the step, with any arriving gas far away. An imaginary wavenumber is from DFT's curvature along a direction that the optimiser's model gave, so its size is a lower limit. Stiff vibrations are the harmonic ones above 1300 cm⁻¹, of the atoms around the reacting bonds alone. A slab's gap and edges are those of the whole thin slab at its k-points, surface states and underside included, so they aren't the material's own. Those points omit Γ, so they can overstate even the slab's gap, and serve only to compare states. Where a molecule has no bound empty level, its LUMO is a state of its box. The dipole is the whole cell's, and is positive where its positive end is on top.", "in_order": [{"state": "the surface before the step", "is": "a minimum", "lengths_Å": {"N6–H125": 1.02}, "stiff_vibrations_per_cm": [3434], "bonded_neighbours_Å": {"N6": "H125 1.02, In17 2.16, In16 2.17, In20 2.17", "H125": "N6 1.02"}, "bader_charges_e": {"N6": -1.41, "H125": 0.34}, "gap_eV": {"r²SCAN+rVV10": 1.37, "HSE06-D3(BJ)": 1.98}, "band_edges_from_the_vacuum_eV": {"r²SCAN+rVV10": {"highest_filled": -4.44, "lowest_empty": -3.08}, "HSE06-D3(BJ)": {"highest_filled": -4.82, "lowest_empty": -2.84}}, "dipole_e_Å": 0.2}, {"state": "the arriving gas", "is": "a molecule of GaCl₃", "lengths_Å": {"Ga127–Cl128": 2.1}, "bonded_neighbours_Å": {"Ga127": "Cl128 2.10, Cl129 2.10, Cl130 2.10", "Cl128": "Ga127 2.10"}, "bader_charges_e": {"Ga127": 1.61, "Cl128": -0.54}, "homo_lumo_gap_eV": {"r²SCAN+rVV10": 5.66, "HSE06-D3(BJ)": 6.6}}, {"state": "the path's start", "is": "a minimum", "energy_eV": -3.52, "lengths_Å": {"Cl128–H125": 2.7, "N6–H125": 1.02, "Ga127–N6": 4.06, "Ga127–Cl128": 2.21}, "stiff_vibrations_per_cm": [3421], "bonded_neighbours_Å": {"N6": "H125 1.02, In20 2.15, In17 2.15, In16 2.17", "H125": "N6 1.02", "Ga127": "N10 1.90, Cl128 2.21, Cl130 2.21, Cl129 2.21", "Cl128": "Ga127 2.21"}, "bader_charges_e": {"N6": -1.43, "H125": 0.37, "Ga127": 1.65, "Cl128": -0.65, "sum over the atoms from the gas": -0.29}, "gap_eV": {"r²SCAN+rVV10": 1.31, "HSE06-D3(BJ)": 1.97}, "dipole_e_Å": -0.85, "other_bonds_since_the_reactants": "N10–Ga127 formed"}, {"state": "saddle 1", "is": "a saddle", "energy_eV": -1.5, "lengths_Å": {"Cl128–H125": 2.36, "N6–H125": 1.03, "Ga127–N6": 3.89, "Ga127–Cl128": 5.18}, "angles_deg": {"N6–H125–Cl128": 127, "Ga127–Cl128–H125": 36}, "imaginary_wavenumber_per_cm": 53, "stiff_vibrations_per_cm": [3332], "bonded_neighbours_Å": {"N6": "H125 1.03, In20 2.11, In17 2.12, In16 2.19", "H125": "N6 1.03", "Ga127": "N10 1.82, Cl130 2.13, Cl129 2.13", "Cl128": "In16 2.67"}, "bader_charges_e": {"N6": -1.45, "H125": 0.39, "Ga127": 1.56, "Cl128": -0.77}, "gap_eV": {"r²SCAN+rVV10": 0.99, "HSE06-D3(BJ)": 1.65}, "dipole_e_Å": -0.72, "other_bonds_since_the_reactants": "N10–Ga127 and In16–Cl128 formed"}, {"state": "intermediate 1", "is": "a minimum", "energy_eV": -1.51, "lengths_Å": {"Cl128–H125": 2.45, "N6–H125": 1.02, "Ga127–N6": 3.9, "Ga127–Cl128": 5.47}, "other_bonds_since_the_reactants": "N1–In37, N10–Ga127 and In16–Cl128 formed"}, {"state": "saddle 2", "is": "a saddle", "energy_eV": -1.15, "lengths_Å": {"Cl128–H125": 2.22, "N6–H125": 1.03, "Ga127–N6": 2.59, "Ga127–Cl128": 4.53}, "angles_deg": {"N6–H125–Cl128": 144, "Ga127–Cl128–H125": 23}, "imaginary_wavenumber_per_cm": 166, "stiff_vibrations_per_cm": [3219], "bonded_neighbours_Å": {"N6": "H125 1.03, In20 2.14, In17 2.16, In16 2.43", "H125": "N6 1.03", "Ga127": "N10 1.86, Cl130 2.16, Cl129 2.16", "Cl128": "In16 2.60"}, "bader_charges_e": {"N6": -1.5, "H125": 0.43, "Ga127": 1.58, "Cl128": -0.74}, "gap_eV": {"r²SCAN+rVV10": 1.16, "HSE06-D3(BJ)": 1.83}, "dipole_e_Å": -0.75, "other_bonds_since_the_reactants": "N1–In37, N10–Ga127 and In16–Cl128 formed"}, {"state": "intermediate 2", "is": "a minimum", "energy_eV": -1.46, "lengths_Å": {"Cl128–H125": 2.11, "N6–H125": 1.03, "Ga127–N6": 2.0, "Ga127–Cl128": 4.39}, "stiff_vibrations_per_cm": [3257], "bonded_neighbours_Å": {"N6": "H125 1.03, Ga127 2.00, In17 2.17, In20 2.18", "H125": "N6 1.03", "Ga127": "N10 1.92, N6 2.00, Cl130 2.19, Cl129 2.19", "Cl128": "In16 2.52"}, "bader_charges_e": {"N6": -1.48, "H125": 0.42, "Ga127": 1.65, "Cl128": -0.69}, "gap_eV": {"r²SCAN+rVV10": 1.25, "HSE06-D3(BJ)": 1.92}, "dipole_e_Å": -0.88, "other_bonds_since_the_reactants": "N1–In37, N10–Ga127 and In16–Cl128 formed, and N6–In16 parted"}, {"state": "intermediate 3", "is": "a minimum", "energy_eV": -1.41, "lengths_Å": {"Cl128–H125": 2.05, "N6–H125": 1.03, "Ga127–N6": 2.0, "Ga127–Cl128": 4.21}, "other_bonds_since_the_reactants": "N10–Ga127 and In16–Cl128 formed, and N6–In16 parted"}, {"state": "saddle 3", "is": "a saddle", "energy_eV": -0.54, "lengths_Å": {"Cl128–H125": 1.29, "N6–H125": 2.44, "Ga127–N6": 2.03, "Ga127–Cl128": 4.08}, "angles_deg": {"N6–H125–Cl128": 149, "Ga127–Cl128–H125": 9}, "imaginary_wavenumber_per_cm": 207, "stiff_vibrations_per_cm": [2777], "bonded_neighbours_Å": {"N6": "Ga127 2.03, In17 2.17, In20 2.18, In16 2.27", "H125": "Cl128 1.29", "Ga127": "N10 1.98, N6 2.03, Cl129 2.19, Cl130 2.21", "Cl128": "H125 1.29"}, "bader_charges_e": {"N6": -1.55, "H125": 0.32, "Ga127": 1.62, "Cl128": -0.34}, "gap_eV": {"r²SCAN+rVV10": 1.18, "HSE06-D3(BJ)": 1.85}, "dipole_e_Å": -0.81, "other_bonds_since_the_reactants": "N10–Ga127 formed"}, {"state": "the path's end", "is": "a minimum", "energy_eV": -0.68, "lengths_Å": {"Cl128–H125": 1.31, "N6–H125": 3.34, "Ga127–N6": 1.99, "Ga127–Cl128": 4.04}, "stiff_vibrations_per_cm": [2549], "bonded_neighbours_Å": {"N6": "Ga127 1.99, In17 2.16, In20 2.17, In16 2.23", "H125": "Cl128 1.31", "Ga127": "N6 1.99, N10 1.99, Cl129 2.19, Cl130 2.24", "Cl128": "H125 1.31"}, "bader_charges_e": {"N6": -1.54, "H125": 0.35, "Ga127": 1.63, "Cl128": -0.39}, "gap_eV": {"r²SCAN+rVV10": 1.21, "HSE06-D3(BJ)": 1.88}, "dipole_e_Å": -0.74, "other_bonds_since_the_reactants": "N10–Ga127 formed"}, {"state": "the surface after the step", "is": "a minimum", "lengths_Å": {"Ga127–N6": 2.0}, "bonded_neighbours_Å": {"N6": "Ga127 2.00, In17 2.16, In20 2.17, In16 2.23", "Ga127": "N6 2.00, N10 2.01, Cl129 2.20, Cl130 2.21"}, "bader_charges_e": {"N6": -1.54, "Ga127": 1.63}, "gap_eV": {"r²SCAN+rVV10": 1.25, "HSE06-D3(BJ)": 1.91}, "band_edges_from_the_vacuum_eV": {"r²SCAN+rVV10": {"highest_filled": -5.6, "lowest_empty": -4.34}, "HSE06-D3(BJ)": {"highest_filled": -6.05, "lowest_empty": -4.14}}, "dipole_e_Å": -0.71, "other_bonds_since_the_reactants": "N10–Ga127 formed"}, {"state": "the leaving gas", "is": "a molecule of HCl", "lengths_Å": {"Cl128–H125": 1.28}, "stiff_vibrations_per_cm": [2970], "bonded_neighbours_Å": {"H125": "Cl128 1.28", "Cl128": "H125 1.28"}, "bader_charges_e": {"H125": 0.29, "Cl128": -0.29}, "homo_lumo_gap_eV": {"r²SCAN+rVV10": 7.77, "HSE06-D3(BJ)": 8.29}}]}, "structures": {"about": "Positions in Å of the reacting groups and the atoms that hold them, with the vacuum along +z. The slab is periodic in its plane, so two bonded atoms may be printed a cell apart. The minima and saddles are r²SCAN+rVV10's.", "the path's start": "N6 4.08 3.54 17.65; N10 4.08 7.08 17.75; In16 5.07 1.70 17.05; In17 2.03 3.52 17.00; In20 5.10 5.31 17.02; H125 4.09 3.57 18.67; Ga127 4.08 7.07 19.65; Cl128 5.18 5.32 20.42; Cl129 2.02 7.00 20.42; Cl130 5.05 8.90 20.42", "saddle 1": "N6 4.02 3.64 17.63; N10 4.08 7.07 17.72; In16 5.08 1.75 17.34; In17 2.01 3.52 16.97; In20 5.13 5.29 16.94; H125 4.05 3.60 18.66; Ga127 4.10 7.02 19.54; Cl128 5.10 1.96 20.00; Cl129 2.30 6.95 20.67; Cl130 5.90 7.13 20.67", "saddle 2": "N6 4.00 3.87 17.87; N10 4.07 6.96 17.69; In16 5.06 1.76 17.29; In17 2.04 3.54 17.04; In20 5.22 5.28 16.82; H125 4.19 3.46 18.80; Ga127 3.96 6.03 19.30; Cl128 4.80 1.62 19.87; Cl129 2.19 6.07 20.54; Cl130 5.70 5.78 20.54", "saddle 3": "N6 4.09 3.81 17.88; N10 4.07 6.82 17.74; In16 5.01 1.85 17.23; In17 2.10 3.56 17.05; In20 5.20 5.26 16.68; H125 4.84 2.88 20.01; Ga127 4.00 5.42 19.13; Cl128 5.19 1.84 20.70; Cl129 2.29 5.43 20.51; Cl130 5.77 5.52 20.45", "the path's end": "N6 4.08 3.82 17.81; N10 4.08 6.81 17.78; In16 5.01 1.86 17.27; In17 2.09 3.56 17.01; In20 5.21 5.27 16.67; H125 5.59 3.20 20.73; Ga127 3.98 5.32 19.11; Cl128 5.43 1.90 20.70; Cl129 2.31 5.38 20.51; Cl130 5.76 5.35 20.48"}, "notes_on_the_results": {"doubts": ["At saddle 3 none of the step's own bonds is clearly forming or breaking: each is either well beyond a bond's length or little changed by the unstable mode, in which H125 moves most. So it's either a very loose saddle or that of another motion on the way, such as a group's turning. Values that rest on it are this path's, and a better path may lie lower."]}, "run_times": ["relaxations with the learned potential PET-MAD and D3(BJ) (126 atoms): 24 s on 8 vCPUs (Intel Xeon).", "search for the step's paths with the learned potential PET-MAD and D3(BJ) (130 atoms): 3,605 s on 16 vCPUs (AMD EPYC).", "r²SCAN+rVV10 relaxation in our DFT code, with the learned potential PET-MAD choosing the steps, 4 runs (126 to 130 atoms): 94 to 186 s each on 16 vCPUs (AMD EPYC, Intel Xeon).", "r²SCAN+rVV10 single point in our DFT code, with a search for lower electronic states, 12 runs (126 to 130 atoms): 138 to 514 s each on 16 vCPUs (AMD EPYC, AMD EPYC 9755, Intel Xeon, Intel Xeon 6975P-C).", "r²SCAN+rVV10 relaxation of a molecule in our DFT code, with the learned potential PET-MAD choosing the steps, 2 runs (2 to 4 atoms): 15 to 17 s each on 8 vCPUs (AMD EPYC).", "r²SCAN+rVV10 single point of a molecule in our DFT code, with a search for lower electronic states, 2 runs (2 to 4 atoms): 17 to 21 s each on 8 vCPUs (AMD EPYC, AMD EPYC 9755).", "r²SCAN+rVV10 search for saddles and their ends in our DFT code, with the learned potential PET-MAD choosing the steps (130 atoms): 4,069 s on 16 vCPUs (AMD EPYC).", "rev-vdW-DF2 single point of a molecule in our DFT code, with a search for lower electronic states, 2 runs (2 to 4 atoms): 12 to 13 s each on 8 vCPUs (AMD EPYC, AMD EPYC 9755).", "RPBE single point of a molecule in our DFT code, with a search for lower electronic states, 2 runs (2 to 4 atoms): 7 to 8 s each on 8 vCPUs (AMD EPYC).", "HSE06-D3(BJ) single point of a molecule in our DFT code, with a search for lower electronic states, 2 runs (2 to 4 atoms): 12 to 15 s each on 8 vCPUs (AMD EPYC).", "rev-vdW-DF2 single point in our DFT code, with a search for lower electronic states, 2 runs (126 to 130 atoms): 90 to 474 s each on 16 vCPUs (AMD EPYC, Intel Xeon).", "RPBE single point in our DFT code, with a search for lower electronic states, 2 runs (126 to 130 atoms): 94 to 308 s each on 16 vCPUs (AMD EPYC, Intel Xeon).", "HSE06-D3(BJ) single point in our DFT code, with a search for lower electronic states, 2 runs (126 to 130 atoms): 27 to 34 s each on one H100.", "rev-vdW-DF2 single points on 6 structures in our DFT code, with a search for lower electronic states (130 atoms): 2,871 s on 16 vCPUs (Intel Xeon).", "RPBE single points on 6 structures in our DFT code, with a search for lower electronic states (130 atoms): 581 s on 16 vCPUs (AMD EPYC).", "HSE06-D3(BJ) single points on 6 structures in our DFT code, with a search for lower electronic states (130 atoms): 152 s on one H100.", "r²SCAN+rVV10 force constants by finite differences in our DFT code, 8 runs (126 to 130 atoms): 694 to 2,583 s each on 16 vCPUs (AMD EPYC, AMD EPYC 9755, Intel Xeon).", "r²SCAN+rVV10 force constants by finite differences in our DFT code, 2 runs (2 to 4 atoms): 26 to 50 s each on 8 vCPUs (AMD EPYC).", "ωB97M-V single point in our DFT code, with a search for lower electronic states (130 atoms): 75 s on one H100."]}